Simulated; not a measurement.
{"formula": "CuAgZn6", "space_group": "P4/mmm", "property": "Bader charges", "method": {"name": "r²SCAN, with Bader's analysis of the density", "program": "our DFT code", "known_error": "In our tests on over 100 crystals, our DFT code's and VASP's mean charges of an element differed by 0.01 e in the median, and by about 0.3 e at most, in perchlorates, where our DFT code's match a calculation with all the electrons."}, "notes": ["Sites are numbered by element in the order of the structure's list, and are given only where an element's atoms differ by 0.05 e or more.", "A Bader charge is not an oxidation state: in a salt it's usually smaller, and in an alloy it also counts how the atoms share the space.", "Our own script averages the atoms' charges, and gives any maximum of the density on a bond between two like atoms of a non-metal or metalloid to those atoms.", "Electrons between the atoms, as in an electride, count as an atom's unless the density has a maximum there."], "caution": "The crystal's structure or ground state is in some doubt; see the notes after the results.", "values": {"mean_charges_e": {"Cu": -0.2, "Ag": -0.34, "Zn": 0.09}, "charges_of_unlike_sites_e": {"Zn1": 0.03, "Zn2": 0.12}, "mean_basin_volumes_Å3": {"Cu": 13.1, "Ag": 17.7, "Zn": 13.5}}, "structure": {"cell": {"a": 5.966, "c": 3.135}, "sites": [["Cu", "1a", 0, 0, 0], ["Ag", "1c", 0.5, 0.5, 0], ["Zn", "2f", 0, 0.5, 0], ["Zn", "4k", 0.2367, 0.2367, 0.5]], "relaxed_in": "r²SCAN", "starting_structure": "a calculated one from the Alexandria database"}, "ground_state": {"method": "r²SCAN", "program": "our DFT code", "energy_above_hull_meV_per_atom": 48, "magnetic_order": "none"}, "notes_on_the_results": {"notes": ["The remaining notes are on the crystal's structure and ground state.", "Another structure of this formula, one from OQMD in space group Pmm2, lies 35 meV per atom below the crystal."]}, "run_times": {"this_property": ["Our DFT code, r²SCAN single point with Bader charges (8 atoms, 784 k-points): 45 s on 4 vCPUs (Intel Xeon)."]}}